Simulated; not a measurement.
{"formula": "Sc3TiCo4", "space_group": "P4/mmm", "property": "optical response and colour of a metal", "method": {"name": "r²SCAN", "program": "dft", "known_error": "In our tests on 21 metals, its reflectance near 633 nm missed the measured one by 4 percentage points in the median, but by 19 to 28 in copper, TiN and AuAl₂, and in an earlier test by 38 in VN."}, "notes": ["The spectrum is that of independent particles, without local fields or spin–orbit coupling. The free electrons' damping isn't calculated, but taken as 0.1 eV. The transitions between bands are smeared by 0.1 eV, and their lifetimes, which would smooth peaks and dips, are left out.", "A reflectance is a flat surface's at normal incidence, and the colour is that of its mirror reflection in daylight. They and ε are means over polarisations. The film is free-standing and has that mean ε, and the sunlight is AM1.5G. The sphere is far smaller than the wavelength, and a value for a range is a mean over photon energy.", "These are the figures of the magnetic order that is given, and can change much with that order. The plasma energy and colour can be far off if the moments are false.", "The lowest plasmon is taken as the first energy at which ε₁ rises through zero with an ε₂ under 2, or under 5 if that zero is sharp. The strongest peak of energy loss can lie far higher. Over 8 eV ε₁ often grazes zero, so the plasmon can be many eV wide, and another zero could have counted. Its energy hasn't been tested against measurement.", "The remaining notes are on the crystal's structure and ground state.", "r²SCAN puts the magnetic metals Cr, Fe and Co too low in energy beside many of their compounds, so one that has been made can seem unstable, most of all where that element is among its competing phases.", "r²SCAN can give a metal moments that are too large, or that the real one lacks, and can choose the wrong order."], "structure": {"cell": {"a": 3.09, "c": 12.489}, "sites": [["Sc", "1a", 0, 0, 0], ["Sc", "2g", 0, 0, 0.2527], ["Ti", "1b", 0, 0, 0.5], ["Co", "2h", 0.5, 0.5, 0.1285], ["Co", "2h", 0.5, 0.5, 0.389]], "relaxed_in": "r²SCAN", "starting_structure": "a calculated one from the Alexandria database"}, "values": {"unscreened_plasma_energy_of_free_electrons_eV": 4.27, "least_unscreened_plasma_energy_over_polarisations_eV": 4.1, "polarisation_of_plasmon_and_onset": "none, as they are those of the mean ε", "lowest_plasmon_eV": 14.18, "interband_onset_eV": null, "reflectance_percent": {"450 nm": 52, "550 nm": 50, "633 nm": 46, "650 nm": 45}, "permittivity_at_633_nm": {"ε1": 13, "ε2": 17}, "interband_ε2": {"0.5 eV": 30, "0.75 eV": 20, "1 eV": 16, "1.25 eV": 14, "1.5 eV": 14, "2 eV": 18, "3 eV": 19, "5 eV": 9.6}, "colour_CIELAB": {"L*": 76, "a*": -2, "b*": -3, "C*": 3}, "sunlight_absorbed_by_an_opaque_piece_percent": 49, "daylight_through_a_10_nm_film_percent": 21, "width_of_hyperbolic_range_eV": 0.0, "absorption_of_a_small_sphere_in_water_um2_per_um3": {"400 to 700 nm": 10, "700 to 1350 nm": 6.8}, "mean_interband_ε2_from_800_to_2500_nm": 17}, "ground_state": {"method": "r²SCAN", "program": "dft", "energy_above_hull_meV_per_atom": 3, "magnetic_order": "ferrimagnetic"}, "notes_on_the_results": {"notes": ["The free electrons' plasma energy is 4.27 eV (4.4 across c and 4.1 along c). The mean ε₁ first rises through zero at 1.09 eV, but with an ε₂ of 16 that is too damped to count as a plasmon. The lowest zero that is sharp, or has little loss, is the plasmon at 14.18 eV.", "Up to 8 eV, the mean ε₂ of the transitions between bands has a local peak of 22 at 2.5 eV. It is already over 1 at 0.3 eV, the lowest energy that is looked at, so no onset is given. A clear window, in which it stays under 1 just above the plasmon, is looked for only where the plasmon lies under 5 eV.", "The absorption of a small sphere of it in water has no strong, clear peak between 0.5 and 5 eV, but rises to 52 μm² per μm³ by 5 eV. The sphere's plasmon needs ε₁ near −3.5 and a small ε₂.", "From 3.16 eV to 3.58 eV, ε₁ is negative for one polarisation and positive for another, and that is the widest of several such stretches. But to count as hyperbolic it has to be larger in size than ε₂ in both, and no such range is 0.05 eV wide. Within that stretch it comes nearest at 3.46 eV, where ε is −2.2 + 17i across c and 2.4 + 18i along c."]}, "run_times": {"this_property": ["r²SCAN single point with independent-particle optics (8 atoms, 726 k-points, 363-point k-mesh for the optics, 137 bands, k·p interpolation between the k-points, spin-polarised): 2.6 min on 4 vCPUs (AMD EPYC)."]}}